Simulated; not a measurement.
{"formula": "NaAuGe", "space_group": "Imm2", "property": "Mössbauer parameters", "of": {"nucleus": "197Au"}, "method": {"name": "r²SCAN", "program": "dft", "known_error": "Those of linear gold(I) were 11 to 38% too small, and those of square-planar gold(III) up to 1.9 mm/s off, most of all where the measured one is near zero."}, "notes": ["Spin–orbit coupling is left out, which can move the gradients at and beside Au. In our tests it moved some heavy elements' by next to nothing, and Bi's in Bi₂Se₃ by over half.", "The line was fitted to shifts from −1.47 to +2.45 mm/s, so one outside that range may be further off."], "caution": "The crystal's structure or ground state is in some doubt; see the notes after the results.", "structure": {"cell": {"a": 4.429, "b": 7.237, "c": 7.54}, "sites": [["Na", "2a", 0, 0, 0], ["Na", "2b", 0, 0.5, 0.1224], ["Au", "4d", 0, 0.2055, 0.4051], ["Ge", "4d", 0, 0.3239, 0.7286]], "relaxed_in": "r²SCAN", "starting_structure": "a measured one from the Crystallography Open Database"}, "values": {"sites": {"Au": {"isomer_shift_mm_per_s": null, "quadrupole_splitting_mm_per_s": 2.57, "Vzz_1e21_V_per_m2": 24.2, "asymmetry": 0.02, "Vzz_axis": "at 83° to its shortest bond (to Ge)"}}}, "ground_state": {"method": "r²SCAN", "program": "dft", "energy_above_hull_meV_per_atom": 0, "magnetic_order": "none"}, "notes_on_the_results": {"notes": ["The parameters are for atoms at rest. Velocities are for the γ ray of 77.3 keV. The splitting has the sign of eQVzz, for the ground level's tabulated quadrupole moment Q of +547 mb (Stone, IAEA, INDC(NDS)-0833, 2021).", "At Au the isomer shift comes out as +4.21 mm/s.", "By Löwdin's projections in the DFT code, Au's d orbitals hold 9.69 electrons, and dxy + dx²−y² − (dxz + dyz)/2 − dz² is −0.09, with z along the axis of Vzz. These counts move charge from anions to cations, so they compare only between sites with like neighbours, and to about 0.03 electron. A positive imbalance makes Vzz more positive, but uneven p orbitals, which aren't counted, often outweigh it.", "The isomer shift is against a source in Pt, from the density at the nucleus by a straight line that is fitted to the measured shifts of 12 sites. It misses those by nearly a fifth of their range, so the shift isn't given as a value.", "The remaining notes are on the crystal's structure and ground state.", "Learned potentials relaxed some other structures of this formula and put them higher, and DFT didn't calculate them, so one may still be lower."]}, "run_times": {"this_property": ["r²SCAN single point with electric field gradients (6 atoms, 3,600 k-points): 77 s on 4 vCPUs (Intel Xeon).", "r²SCAN single point with electric field gradients on a coarser k-mesh as a check (6 atoms, 1,440 k-points): 42 s on 4 vCPUs (Intel Xeon).", "r²SCAN single point (6 atoms, 768 k-points): 28 s on 4 vCPUs (AMD EPYC).", "Together these used 9.8 vCPU-minutes."]}}